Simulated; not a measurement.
{"formula": "Mg2HgGe", "space_group": "Fm-3m", "property": "relaxed structure and formation energy", "method": {"name": "r²SCAN", "program": "our DFT code", "known_error": "On alloys and other crystals with few anions or none in our tests, it missed measured formation enthalpies by 0.05 eV per atom and volumes by 1.5% on average. Its competing phases and elements may have used any of our builds. Put on one zero, their energies agreed within 0.13 meV per atom in nine of ten, but about one magnetic run in fifty ended in another state."}, "notes": ["A learned potential took the relaxation's first steps, and DFT finished it. No distortion of lower symmetry was looked for, except any that an order of spins or orbitals brings, so the crystal may be unstable against one.", "The values with spin–orbit coupling rest on a further run, with no atom moved. All the others leave it out. In our tests on six compounds, our DFT code and VASP differed by 0.01 eV per atom on average in the coupling's effect on the formation energy.", "The hull is built from a list of measured and predicted phases of these elements, in the same method. Most of those were relaxed by a learned potential and then loosely by DFT, which in a few left the potential's cell as it was.", "The states at the Fermi level are averaged over about 0.1 eV.", "Our list of phases has no other structure of this formula, so none was compared."], "values": {"formation_energy_eV_per_atom": -0.142, "energy_above_hull_meV_per_atom": 121, "cohesive_energy_eV_per_atom": 2.08, "band_gap_eV": 0.0, "states_at_fermi_level_per_eV_per_atom": 0.23, "unenhanced_sommerfeld_coefficient_mJ_per_K2_per_mol_of_atoms": 0.54, "density_g_per_cm3": 6.69, "volume_Å3_per_atom": 19.97, "magnetic_order": "none", "formation_energy_with_spin_orbit_eV_per_atom": -0.166, "band_gap_with_spin_orbit_eV": 0.0, "states_at_fermi_level_with_spin_orbit_per_eV_per_atom": 0.23, "dimensions_of_bonding": 3, "is_polar": false, "nearest_neighbours_Å": {"Mg–Ge": 2.96, "Mg–Hg": 2.96}, "neighbours": {"Mg": "4 Hg at 2.96 Å, 4 Ge at 2.96 Å and 6 Mg at 3.42 Å", "Hg": "8 Mg at 2.96 Å and 6 Ge at 3.42 Å", "Ge": "8 Mg at 2.96 Å and 6 Hg at 3.42 Å"}, "lowest_mixture_of_other_formulas": [{"formula": "Mg2Ge", "space_group": "Fm-3m", "share_of_atoms": 0.75, "formation_energy_eV_per_atom": -0.351, "structure_is_from": "the Materials Project"}, {"formula": "Hg", "share_of_atoms": 0.25}], "energy_above_that_mixture_meV_per_atom": 121}, "structure": {"cell": {"a": 6.836}, "sites": [["Mg", "8c", 0.25, 0.25, 0.25], ["Hg", "4a", 0, 0, 0], ["Ge", "4b", 0.5, 0.5, 0.5]], "relaxed_in": "r²SCAN", "before_relaxation": {"source": "a calculated one from the Alexandria database", "space_group": "Fm-3m", "cell": {"a": 6.9}, "sites": [["Mg", "8c", 0.25, 0.25, 0.25], ["Hg", "4a", 0, 0, 0], ["Ge", "4b", 0.5, 0.5, 0.5]]}}, "notes_on_the_results": {"notes": ["The formation energy is relative to hcp Mg, solid Hg and diamond Ge.", "No moments survive from a start with parallel spins.", "It has no gap, as the valence and conduction bands overlap, by at least 0.36 eV.", "With spin–orbit coupling it has no gap, as the valence and conduction bands overlap by at least 0.21 eV. Without it there is none, as they overlap by at least 0.36 eV. The two overlaps come from different k-points, so a change in them needn't all be the coupling's."]}, "run_times": {"relaxation_and_ground_state": ["The learned potential PET-MAD, first guess at the structure, which DFT may not use (4 atoms): 8 s on 4 vCPUs (AMD EPYC).", "Our DFT code, r²SCAN single point, 4 runs (4 atoms): from 3 s (5×5×5 k-mesh, light settings) to 7 s (5×5×5 k-mesh, spin-polarised, light settings) on 4 vCPUs (Intel Xeon), summing to 24 s.", "Our DFT code, r²SCAN relaxation (4 atoms, 6×6×6 k-mesh, 5 steps): 9 s on 4 vCPUs (Intel Xeon).", "Our DFT code, r²SCAN single point with band energies, 4 runs (4 atoms, 7×7×7 k-mesh): from 5 s (bands at 30 k-points) to 10 s (bands at 69 k-points) on 4 vCPUs (Intel Xeon), summing to 29 s.", "Our DFT code, r²SCAN single point with density of states (4 atoms, 12×12×12 k-mesh): 8 s on 4 vCPUs (Intel Xeon).", "Our DFT code, r²SCAN+SOC single point with density of states (4 atoms, 12×12×12 k-mesh): 9 s on 16 vCPUs (Intel Xeon).", "Our DFT code, r²SCAN+SOC single point with band energies (4 atoms, 12×12×12 k-mesh, bands at 11 k-points): 12 s on 4 vCPUs (Intel Xeon).", "Together these used 8.4 vCPU-minutes."]}}